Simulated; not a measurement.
{"formula": "La4Pd12Sn", "space_group": "Im-3m", "property": "optical response and colour of a metal", "method": {"name": "r²SCAN", "program": "dft", "known_error": "In our tests on 21 metals, its reflectance near 633 nm missed the measured one by 4 percentage points in the median, but by 19 to 28 in copper, TiN and AuAl₂, and in an earlier test by 38 in VN."}, "notes": ["The spectrum is that of independent particles, without local fields or spin–orbit coupling. The free electrons' damping isn't calculated, but taken as 0.1 eV. The transitions between bands are smeared by 0.1 eV, and their lifetimes, which would smooth peaks and dips, are left out.", "A reflectance is a flat surface's at normal incidence, and the colour is that of its mirror reflection in daylight. They and ε are means over polarisations. The film is free-standing and has that mean ε, and the sunlight is AM1.5G. The sphere is far smaller than the wavelength, and a value for a range is a mean over photon energy. The dip is the lowest clear local minimum from 390 to 750 nm, and its place is only rough.", "r²SCAN misplaces the f levels of La, so the transitions from or to them are unreliable.", "The lowest plasmon is taken as the first energy at which ε₁ rises through zero with an ε₂ under 2, or under 5 if that zero is sharp. The strongest peak of energy loss can lie far higher. Over 8 eV ε₁ often grazes zero, so the plasmon can be many eV wide, and another zero could have counted. Its energy hasn't been tested against measurement."], "values": {"unscreened_plasma_energy_of_free_electrons_eV": 3.08, "lowest_plasmon_eV": 10.16, "interband_onset_eV": null, "reflectance_percent": {"450 nm": 50, "550 nm": 47, "633 nm": 44, "650 nm": 44}, "permittivity_at_633_nm": {"ε1": 9.3, "ε2": 16}, "dip_in_reflectance": {"wavelength_nm": 740, "reflectance_percent": 44}, "interband_ε2": {"0.5 eV": 36, "0.75 eV": 25, "1 eV": 29, "1.25 eV": 24, "1.5 eV": 17, "2 eV": 16, "3 eV": 18, "5 eV": 9.0}, "colour_CIELAB": {"L*": 74, "a*": 0, "b*": -3, "C*": 3}, "sunlight_absorbed_by_an_opaque_piece_percent": 49, "daylight_through_a_10_nm_film_percent": 25, "absorption_of_a_small_sphere_in_water_um2_per_um3": {"400 to 700 nm": 11, "700 to 1350 nm": 6.1}, "mean_interband_ε2_from_800_to_2500_nm": 26}, "structure": {"cell": {"a": 8.698}, "sites": [["La", "8c", 0.25, 0.25, 0.25], ["Pd", "12d", 0.25, 0, 0.5], ["Pd", "12e", 0.3045, 0, 0], ["Sn", "2a", 0, 0, 0]], "relaxed_in": "r²SCAN", "starting_structure": "a calculated one from the Alexandria database"}, "ground_state": {"method": "r²SCAN", "program": "dft", "energy_above_hull_meV_per_atom": 0, "magnetic_order": "none"}, "notes_on_the_results": {"notes": ["The mean ε₁ first rises through zero at 0.68 eV, but with an ε₂ of 28 that is too damped to count as a plasmon. The lowest zero that is sharp, or has little loss, is the plasmon at 10.16 eV.", "Up to 8 eV, the mean ε₂ of the transitions between bands has a local peak of 20 at 2.7 eV. It is already over 1 at 0.3 eV, the lowest energy that is looked at, so no onset is given. A clear window, in which it stays under 1 just above the plasmon, is looked for only where the plasmon lies under 5 eV.", "The absorption of a small sphere of it in water has no strong, clear peak between 0.5 and 5 eV, but rises to 57 μm² per μm³ by 5 eV. The sphere's plasmon needs ε₁ near −3.5 and a small ε₂."]}, "run_times": {"this_property": ["r²SCAN single point with independent-particle optics (17 atoms, 6×6×6 k-mesh, 342 bands, k·p interpolation between the k-points): 5.6 min on 4 vCPUs (Intel Xeon)."]}}